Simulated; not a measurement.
{"formula": "SrGaAl", "space_group": "P4/nmm", "property": "orbital make-up of the electronic states", "method": {"name": "r²SCAN, with Löwdin's projections of the states", "program": "our DFT code", "known_error": "In our tests on 61 crystals, our DFT code and VASP agreed within 0.05 eV on a centre and 1 point on a share nine times in ten, but another choice of orbitals often changes a share by 10 to 60% of itself, and typically moves a centre by 0.1 eV, or by 0.3 for an early metal's d and 0.7 for a metal's p."}, "notes": ["Our DFT code projects the states on free atoms' orbitals, made orthogonal by Löwdin's method, and our own script averages over energy, so counts and shares are approximate.", "A shell's centre is the mean energy of the middle 80% of its filled states, over all its element's atoms, and its marks are the means around their 10% and 90% points. Its count includes its share of the bonds, so a formally empty shell has one too.", "Energies are from the Fermi level, and states are counted down to −17 eV. A shell may have gaps between its marks, so its centre is a mean and needn't be a level. Weight in a distant band can pull a mark far out, and the centre too.", "Densities of states are of both spins, and are converged to about 5%, except beside narrow peaks and in dips. Those at the Fermi level are averaged over about 0.1 eV, so beside a steep edge they take in its tail.", "The rest of the states lies in shells that aren't named, such as most elements' outer s, or in no orbital, as between the atoms. Most metals' empty p shells aren't projected on, so their neighbours' counts and shares take in part of that weight.", "The empty d shell of Sr is projected on for the shares, and not for the counts.", "The d shell of Sr is wide enough to take in part of the neighbours' states, so its weight at the Fermi level can be too high."], "structure": {"origin_choice": 2, "cell": {"a": 4.385, "c": 7.754}, "sites": [["Sr", "2c", 0.25, 0.25, 0.3267], ["Ga", "2c", 0.25, 0.25, 0.7939], ["Al", "2a", 0.75, 0.25, 0]], "relaxed_in": "r²SCAN", "starting_structure": "a calculated one from the Alexandria database"}, "values": {"filled_shells": {"Ga 4s": {"electrons_per_atom": 1.3, "centre_eV": -6.19, "lower_mark_eV": -8.9, "upper_mark_eV": -2.7}, "Ga 4p": {"electrons_per_atom": 2.8, "centre_eV": -2.42, "lower_mark_eV": -5.4, "upper_mark_eV": -0.8}, "Al 3p": {"electrons_per_atom": 2.1, "centre_eV": -3.75, "lower_mark_eV": -7.9, "upper_mark_eV": -1.1}}, "states_at_the_fermi_level_per_eV_per_atom": 0.19, "mean_states_per_eV_per_atom_in_ranges_from_the_fermi_level": {"−1.5 to 0 eV": 0.35, "−0.3 to 0 eV": 0.18, "0 to 0.3 eV": 0.26, "0 to 1.5 eV": 0.49}, "shares_at_the_fermi_level_percent": {"Sr 4d": 37, "Ga 4p": 26, "Al 3p": 20, "Ga 4s": 3, "the rest": 15}, "states_at_the_fermi_level_per_eV_per_atom_of_its_element": {"Sr 4d": 0.21, "Ga 4s": 0.018, "Ga 4p": 0.15, "Al 3p": 0.11}}, "ground_state": {"method": "r²SCAN", "program": "our DFT code", "energy_above_hull_meV_per_atom": 0, "magnetic_order": "none"}, "notes_on_the_results": {"notes": ["Within 1.5 eV of the Fermi level the density of states, per eV and atom and averaged over about 0.1 eV, is highest (0.92) at +0.60 eV. It stays above half of that from +0.33 to +0.97 eV. Within 1.5 eV of the Fermi level it is lowest (0.12) at −0.05 eV."]}, "run_times": {"this_property": ["Our DFT code, r²SCAN single point with density of states, 2 runs (6 atoms, 320 k-points, 2,025-point k-mesh for the density of states): 25 s each on 4 vCPUs (AMD EPYC).", "Of these, the runs added for the analysis of the shells (methods run: r²SCAN) used 1.7 vCPU-minutes.", "Of these, the runs added for the analysis of the Fermi level (methods run: r²SCAN) used 1.7 vCPU-minutes.", "A calculation may also rest on runs that weren't added for it."]}}